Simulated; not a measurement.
{"series": "Be in place of Al at the dislocations of AlN", "what_changes": "the dislocation", "about": "These values are gathered from the members' own records, and the series may have further members that aren't given here. A pair of members is compared in the methods that have both. The methods disagree on it if two put it in opposite orders, each by more than any stated margin, and it's otherwise too close to tell if one is within that margin. Signs are counted likewise. A percentage is null where the mean size is within the margin. Agreement between methods doesn't show that they're right.", "quantities": [{"quantity": "the binding energy at the best place found, with the Fermi level at mid-gap unless a note says otherwise, in eV (positive for attraction)", "methods_and_checks": ["Plane-wave PAW DFT, on periodic arrays of dislocations 1 to 4 nm apart. r²SCAN relaxed the structures, and the other methods are single points. This kind of calculation missed its small check against measurements. In Si, r²SCAN binds neutral O 44% and neutral B 90% more strongly than measured, and neutral Au 53% more weakly, though measurements average over sites. A weaker check of sites, mostly against images of nitride alloys, passed with 9 of 10: in eight cases in GaN, AlN and diamond (four from one experiment) r²SCAN puts the solute on the observed side of the core, as its size alone would, and in GaN it picks the dislocation that gathers more Al, but not the one that gathers more Mg. Binding energies in other hosts, and the charge levels, are unchecked."], "members": [{"member": "perfect basal screw dislocation (shuffle set)", "note": "Its charge is −1 at the core and −1 in the perfect crystal.", "r²SCAN": 0.79, "HSE06": 0.79, "dielectric-dependent r²SCAN hybrid": 0.9}, {"member": "threading edge (a-type) dislocation (4 ring)", "note": "Its charge is −1 at the core and −1 in the perfect crystal. Its record lists doubts.", "r²SCAN": 1.78, "HSE06": 1.78, "dielectric-dependent r²SCAN hybrid": 1.89}, {"member": "threading screw (c-type) dislocation", "note": "Its charge is −1 at the core and −1 in the perfect crystal.", "r²SCAN": 2.18, "HSE06": 2.21, "dielectric-dependent r²SCAN hybrid": 2.24}, {"member": "threading mixed (a+c) dislocation", "note": "Its charge is −1 at the core and −1 in the perfect crystal. Its record lists doubts.", "r²SCAN": 2.09, "HSE06": 2.08, "dielectric-dependent r²SCAN hybrid": 2.2}], "agreement": {"margin": 0.03, "all methods": {"on_each_member's_sign": {"agree": 4, "disagree": 0}, "on_each_pair's_order": {"agree": 6, "disagree": 0}}, "HSE06 against r²SCAN": {"on_each_member's_sign": {"agree": 4, "disagree": 0}, "on_each_pair's_order": {"agree": 6, "disagree": 0}, "mean_difference": 0.005, "mean_absolute_difference_as_percent_of_the_mean_size": 0.6, "mean_absolute_difference_in_changes_between_members_as_percent_of_their_mean_size": 2.7}, "dielectric-dependent r²SCAN hybrid against r²SCAN": {"on_each_member's_sign": {"agree": 4, "disagree": 0}, "on_each_pair's_order": {"agree": 6, "disagree": 0}, "mean_difference": 0.0975, "mean_absolute_difference_as_percent_of_the_mean_size": 5.7, "mean_absolute_difference_in_changes_between_members_as_percent_of_their_mean_size": 3.3}}}]}